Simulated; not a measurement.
{"formula": "LaCoIrO6", "space_group": "P312", "property": "magnetic ground state among collinear orders", "method": {"name": "r²SCAN+U (U = 2.3 eV on Co)", "program": "dft", "known_error": "On oxides and halides with a U in our tests, it told rightly whether a magnet has a net moment or is an antiferromagnet in 158 of 184, missed measured ordered moments by 0.3 μB on average, and gave an order to 10 of 11 that really have none. Its competing phases and elements may have used one too. Put on one zero, their energies agreed within 0.13 meV per atom in nine of ten, but about one magnetic run in fifty ended in another state."}, "notes": ["The moments are spins alone, and a site's is that within a sphere whose radius is about 0.4 of its atom's shortest bond. That holds only a third to three quarters of a 4d or 5d ion's spin.", "The values with spin–orbit coupling rest on a further run, with no atom moved and the spins started along c. All the others leave it out.", "The magnetic orders were compared without spin–orbit coupling, which is strong on Ir, and can change which is lowest."], "caution": "Some of these results are doubtful; see the notes after them.", "values": {"magnetic_order": "antiferromagnetic", "net_moment_μB_per_formula_unit": 0.0, "site_moments_μB": {"Ir": [1.07, -1.07], "O": [0.18, -0.18]}, "with_spin_orbit": {"sizes_of_spin_moments_μB": {"Ir": 0.99, "O": 0.17}}, "without_it_on_the_same_k_points": {"sizes_of_spin_moments_μB": {"Ir": 1.07, "O": 0.18}}, "list_of_orders": [{"order": "the ground state's order (spins opposed in 2/3 of the Ir–Ir pairs at 5.05 Å and half at 5.21 Å)", "energy_meV_per_magnetic_atom": -19.9}, {"order": "spins opposed in none of the Ir–Ir pairs at 5.05 Å and all at 5.21 Å", "energy_meV_per_magnetic_atom": -17.5}, {"order": "spins opposed in 2/3 of the Ir–Ir pairs at 5.05 Å and none at 5.21 Å", "energy_meV_per_magnetic_atom": -17.3}, {"order": "spins opposed in 2/3 of the Ir–Ir pairs at 5.05 Å and all at 5.21 Å", "energy_meV_per_magnetic_atom": -16.6}, {"order": "parallel spins", "energy_meV_per_magnetic_atom": 0}]}, "structure": {"cell": {"a": 5.053, "c": 5.208}, "sites": [["La", "1a", 0, 0, 0], ["Co", "1d", "1/3", "2/3", 0.5], ["Ir", "1f", "2/3", "1/3", 0.5], ["O", "6l", 0.0035, 0.3724, 0.7028]], "relaxed_in": "r²SCAN+U (U = 2.3 eV on Co)", "starting_structure": "a calculated one from the Alexandria database"}, "ground_state": {"method": "r²SCAN+U", "program": "dft", "energy_above_hull_meV_per_atom": 8}, "notes_on_the_results": {"notes": ["By their coarse meshes of k-points, the list's energies can be several meV off.", "The magnetic order is undecided, since the states that were compared may fill their orbitals differently. The values are for the one that ends lowest. Spins are opposed in 2/3 of the Ir–Ir pairs at 5.05 Å and in half at 5.21 Å.", "This is the lowest state found from 11 collinear starts. The list's distances and energies, per Ir, are from rougher runs with fewer k-points, on the structure relaxed from parallel spins. With the two compared states relaxed and with the full k-points, this state lies 21 meV per Ir below parallel spins. The list leaves out the state without moments, which lies at +528.", "This order drops a symmetry axis through the Ir ions, whose partly filled d level can then take a filling of its orbitals that parallel spins may have missed. So its difference from parallel spins may not be a coupling of the spins, and the order is in doubt.", "In its magnetic order, a distortion shifts atoms by up to 0.01 Å, which is averaged out in the structure that is given.", "The crystal has moments on Ir, which has no U, and in our tests on such compounds the gap in r²SCAN+U was typically a third of HSE06's."]}}